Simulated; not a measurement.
{"formula": "SrRuGe3", "space_group": "P6_3/mmc", "property": "plasma frequency and Fermi velocity", "method": {"name": "r²SCAN", "program": "The DFT code and BoltzTraP2 26.3.1", "known_error": "In our tests on 28 metals, its plasma frequencies missed the measured ones by 13% in the median and were mostly too high, most of all in the magnets Fe and FeSn, at 1.7 and 2.6 times the measured."}, "notes": ["BoltzTraP2 interpolated the bands from 243 irreducible k-points. The sums over the Fermi surface are at 300 K, without spin–orbit coupling. The plasma frequency is Drude's, unscreened. All electrons are taken to have one mean free path λ, which isn't calculated. Correlations that make electrons heavier are left out."], "caution": "Some of these results are doubtful; see the notes after them.", "structure": {"cell": {"a": 6.159, "c": 5.903}, "sites": [["Sr", "2c", "1/3", "2/3", 0.25], ["Ru", "2a", 0, 0, 0], ["Ge", "6h", 0.8074, 0.6148, 0.25]], "relaxed_in": "r²SCAN", "starting_structure": "a calculated one from the Alexandria database"}, "values": {"plasma_frequency_eV": 1.47, "rms_fermi_velocity_1e5_m_per_s": 3.02, "resistivity_times_mean_free_path_1e-16_ohm_m2": 76.0, "lowest_plasma_frequency_eV": 1.38, "highest_plasma_frequency_eV": 1.51, "resistivity_times_mean_free_path_along_best_axis_1e-16_ohm_m2": 72.0, "resistivity_times_mean_free_path_along_worst_axis_1e-16_ohm_m2": 85.4}, "ground_state": {"method": "r²SCAN", "program": "dft", "energy_above_hull_meV_per_atom": 59, "magnetic_order": "none"}, "notes_on_the_results": {"notes": ["The plasma frequency is 1.51 eV in the ab plane and 1.38 along c, with a root mean square of 1.47. On their own k-mesh, these sums have 0.18 states per eV and atom at the Fermi level.", "The resistivity times λ is 72.0 × 10⁻¹⁶ Ω m² in the ab plane and 85.4 along c, with a harmonic mean of 76.0.", "In this method it has few carriers, whose number rests on a slight overlap of the bands, so these figures are only rough."]}, "run_times": {"this_property": ["r²SCAN single point with band energies (10 atoms, 7×7×7 k-mesh, bands at 50 k-points): 27 s on 4 vCPUs (Intel Xeon).", "r²SCAN single point with band energies, 4 runs (10 atoms, 7×7×7 k-mesh): from 6 s (bands at 96 k-points) to 37 s (bands at 320 k-points) on 16 vCPUs, summing to 72 s.", "BoltzTraP2, band interpolation and Boltzmann transport, 3 runs (10 atoms, 6 bands): from 3 s (96 irreducible k-points) to 4 s (50 irreducible k-points) on 4 vCPUs (Intel Xeon), summing to 10 s.", "Together these used 22 vCPU-minutes."]}}